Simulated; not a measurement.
{"formula": "LiCrP2S7", "space_group": "C2", "property": "band gap", "method": {"name": "HSE06, without phonons or spin–orbit coupling", "program": "dft", "known_error": "In our tests on 44 magnetic insulators of 3d metals, HSE06 missed the measured gap, mostly an edge of absorption, by 0.7 eV on average, and was usually too wide."}, "notes": ["Whether the gap is direct is judged in the zone of the magnetic cell, which is twice as large as the crystal's primitive cell and folds its bands.", "HSE06 can open a false gap in a magnetic chalcogenide, pnictide or intermetallic compound of V, Cr, Fe, Co or Ni that is really a metal, or make a real gap far too wide: in one of our tests three times the measured one.", "Excitations within a partly filled d shell can absorb light far below this gap.", "The remaining notes are on the crystal's structure and ground state.", "r²SCAN+rVV10 can choose the wrong magnetic order, or give one to a crystal that really has none."], "values": {"band_gap_eV": 3.01, "gap_type": "indirect, but nearly direct", "least_direct_gap_eV": 3.04}, "structure": {"cell": {"a": 8.608, "b": 9.526, "c": 7.935, "beta": 121.54}, "sites": [["Li", "2a", 0, 0, 0], ["Cr", "2b", 0, 0.7129, 0.5], ["P", "4c", 0.1606, 0.0716, 0.4354], ["S", "2b", 0, 0.204, 0.5], ["S", "4c", 0.0257, 0.8933, 0.2937], ["S", "4c", 0.0837, 0.5455, 0.3333], ["S", "4c", 0.1862, 0.1955, 0.2419]], "relaxed_in": "r²SCAN+rVV10", "starting_structure": "a calculated one from the Alexandria database"}, "ground_state": {"method": "r²SCAN+rVV10", "program": "dft", "energy_above_hull_meV_per_atom": 62, "band_gap_eV": 2.04, "magnetic_order": "antiferromagnetic"}, "run_times": {"this_property": ["HSE06 single point with band energies (22 atoms, 18 k-points, bands at 5 k-points, spin-polarised): 89 s on 16 vCPUs (Intel Xeon)."]}}